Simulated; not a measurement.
{"formula": "ScMnCoB2", "space_group": "I-4m2", "property": "magnetic moments under pressure", "method": {"name": "r²SCAN, from cells of slightly less and more volume with the shape and atoms relaxed, at 0 K", "program": "dft", "known_error": "In our tests of r²SCAN on three strongly magnetic metals, the net moment's fall with pressure was within 12% of the measured one in two of them, but three times too small in YFe₂, and in 29 crystals whose d ln m/d ln V was 1 or more, another meta-GGA found no magnetic order in half, and typically differed by a factor of two in the rest."}, "notes": ["The remaining notes are on the crystal's structure and ground state.", "r²SCAN puts the magnetic metals Cr, Fe and Co too low in energy beside many of their compounds, so one that has been made can seem unstable, most of all where that element is among its competing phases.", "r²SCAN can give a metal moments that are too large, or that the real one lacks, and can choose the wrong order."], "values": {"log_moment_slope_with_log_volume": 1.95, "hydrostatic_bulk_modulus_GPa": 181}, "structure": {"cell": {"a": 3.416, "c": 9.039}, "sites": [["Sc", "2a", 0, 0, 0], ["Mn", "2c", 0, 0.5, 0.25], ["Co", "2d", 0, 0.5, 0.75], ["B", "4e", 0, 0, 0.3987]], "relaxed_in": "r²SCAN", "starting_structure": "a calculated one from the Alexandria database"}, "ground_state": {"method": "r²SCAN", "program": "dft", "energy_above_hull_meV_per_atom": 91, "magnetic_order": "antiferromagnetic"}, "notes_on_the_results": {"notes": ["With 2% less and more volume (steps of 0.02 in ln V), and the shape and atoms relaxed, in the same magnetic order, the pressure changes by +3.79 and −3.46 GPa, which is a bulk modulus of 181 GPa. Each 1% of volume changes a by 0.29% and c by 0.42%.", "The integral of the spin density's size, which is 0.87 μB per atom, changes by −3.92% when squeezed and by +3.87% when stretched, so d ln m/d ln V is 1.95."]}, "run_times": {"this_property": ["r²SCAN relaxation in a fixed cell, 7 runs (10 atoms, 800 k-points, spin-polarised, 3 steps): 14 to 56 s each on 16 vCPUs, summing to 4.1 min."]}}